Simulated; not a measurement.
{"material": "β-Al₁.₅In₀.₂₅Ga₀.₂₅O₃/β-AlGaO₃ on β-Al₀.₂₅Ga₁.₇₅O₃(−201)", "family": "junctions of β-Ga₂O₃'s alloys", "design": {"substrate": "beta-Al0.25Ga1.75O3", "face": "-201", "first": "beta-Al1.5In0.25Ga0.25O3", "second": "beta-AlGaO3"}, "junction": "β-Al₁.₅In₀.₂₅Ga₀.₂₅O₃/β-AlGaO₃ on β-Al₀.₂₅Ga₁.₇₅O₃(−201)", "structure": "β-gallia", "substrate": "β-Al₀.₂₅Ga₁.₇₅O₃", "face": "(−201)", "method": {"program": "dft", "version": "0.2.0 for most permittivities and relaxations of superlattices", "settings": "PAW at 520 eV. Each layer is relaxed in r²SCAN as a strained bulk crystal. Its band edges are those of a dielectric-dependent hybrid, which is PBE0 with its share of exact exchange set once to the inverse of the layer's electronic permittivity in r²SCAN. r²SCAN adds the shifts from a finer k-mesh and from spin–orbit coupling. The potentials at the atoms of an r²SCAN superlattice line up the two layers, whose middles are held while the interfaces relax, and the barriers are the mean of its two interfaces'."}, "check_against_measurements": {"summary": "The barrier for electrons was compared with 10 measured junctions of β-(Al,Ga)₂O₃ on β-Ga₂O₃ (Bhuiyan et al., 2020, 2021 and 2023; Wakabayashi et al., 2018), each a valence offset from photoemission plus measured gaps, with up to 52% Al, which was rounded to eighths. Its mean error was 0.07 eV in a value and 0.12 eV in a change between two junctions, but nine of the ten come from one laboratory and are uncertain by 0.15 to 0.2 eV, and four are on (100), which isn't offered here since its calculated value depends by up to 0.2 eV on where the alloy's cell is cut. The barrier for holes, on which the type of alignment rests, failed its check, and the face's effect, alloys with In or more Al, other substrates and the gaps are unchecked.", "properties": {"barrier for electrons": {"bar": "met", "least_change_taken_as_resolved": "0.2 eV"}}, "failed": {"barrier for holes": "an error in a change of 0.133 eV, against a bar of 0.06 and 0.125 for predicting no change"}}, "warnings": "An alloy is one small ordered cell, the interfaces are undoped, and the atoms don't vibrate. Whether a layer could be grown, or would relax its strain, separate or take another structure, is untested.", "definitions": "The barrier for electrons is the second layer's conduction edge less the first's, and that for holes is the first's valence edge less the second's. Of the four methods, the last is the result, and the only one that the check against measurements speaks of. The substrate only sets the lattice in the plane. Strain is positive under tension, against a lattice that in an alloy is interpolated linearly between calculated ones.", "barriers_from_the_first_layer_into_the_second_eV": {"r²SCAN": {"electrons": -0.194, "holes": 0.15}, "HSE06": {"electrons": -0.144, "holes": 0.138}, "dielectric-dependent hybrid": {"electrons": -0.185, "holes": 0.036}, "that hybrid with spin–orbit coupling": {"electrons": -0.186, "holes": 0.036}}, "calculated_alignment": "between straddling and staggered, as one barrier is under 0.1 eV", "layers": [{"material": "β-Al₁.₅In₀.₂₅Ga₀.₂₅O₃", "is_an_ordered_model_of_an_alloy": true, "strains_along_the_cell_vectors_in_the_plane_percent": [0.59, 1.14], "principal_strains_in_the_plane_percent": [0.59, 1.14], "strain_along_the_growth_percent": -0.58, "mean_bonds_A": {"In–O": 2.133, "Al–O": 1.956, "Al–O in tetrahedra": 1.783, "Ga–O in tetrahedra": 1.829}, "electronic_permittivity_r2scan": 3.21, "share_of_exact_exchange": 0.311, "orbitals_of_the_edges_r2scan": {"valence": {"O 2p": 0.978, "Al 3p": 0.014}, "conduction": {"O 2s": 0.277, "O 2p": 0.115, "In 5s": 0.217, "Al 3s": 0.203, "Al 3p": 0.02, "Ga 4s": 0.16}}, "gap_eV": {"r²SCAN": 3.838, "HSE06": 4.924, "dielectric-dependent hybrid": 6.292, "that hybrid with spin–orbit coupling": 6.293}, "structure_before_relaxing_A": {"symbols": ["O", "O", "O", "O", "O", "O", "O", "O", "O", "O", "O", "O", "In", "Al", "Al", "Al", "Al", "Ga", "Al", "Al"], "cell": [[14.667511, 0.0, 0.0], [0.0, 3.023, 0.0], [3.360483, 0.0, 4.591153]], "positions": [[3.266704, 0.0, 0.99628], [10.60046, 1.5115, 0.99628], [12.986678, 0.0, 1.010054], [5.652923, 1.5115, 1.010054], [8.165614, 0.0, 1.216656], [15.499369, 1.5115, 1.216656], [9.862381, 0.0, 3.374498], [2.528625, 1.5115, 3.374498], [5.041316, 0.0, 3.581099], [12.375072, 1.5115, 3.581099], [14.76129, 0.0, 3.594873], [7.427535, 1.5115, 3.594873], [5.007117, 0.0, 0.027547], [12.340872, 1.5115, 0.027547], [13.020878, 0.0, 4.563606], [5.687122, 1.5115, 4.563606], [14.641221, 0.0, 1.767594], [7.307466, 1.5115, 1.767594], [3.386773, 0.0, 2.823559], [10.720529, 1.5115, 2.823559]]}, "structure_after_relaxing_A": {"symbols": ["O", "O", "O", "O", "O", "O", "O", "O", "O", "O", "O", "O", "In", "Al", "Al", "Al", "Al", "Ga", "Al", "Al"], "cell": [[14.667511, 0.0, 0.0], [0.0, 3.023, 0.0], [3.42547, 0.0, 4.588236]], "positions": [[3.073039, -0.0, 1.070886], [10.730686, 1.5115, 0.97396], [13.037502, -0.0, 0.951658], [5.747554, 1.5115, 1.141411], [8.360518, 0.0, 1.207757], [15.39268, 1.5115, 1.250572], [10.172079, 0.0, 3.277867], [2.524553, 1.5115, 3.375215], [4.871632, -0.0, 3.686532], [12.498769, 1.5115, 3.626487], [14.815593, -0.0, 3.560389], [7.26172, 1.5115, 3.553628], [4.991496, -0.0, -0.035079], [12.362621, 1.5115, -0.01334], [13.199189, 0.0, 4.557692], [5.562889, 1.5115, 4.608004], [14.622524, -0.0, 1.756263], [7.449503, 1.5115, 1.706977], [3.301758, -0.0, 2.860525], [10.953512, 1.5115, 2.764954]]}}, {"material": "β-AlGaO₃", "is_an_ordered_model_of_an_alloy": true, "strains_along_the_cell_vectors_in_the_plane_percent": [1.42, 1.65], "principal_strains_in_the_plane_percent": [1.42, 1.65], "strain_along_the_growth_percent": -1.12, "mean_bonds_A": {"Al–O": 1.949, "Ga–O in tetrahedra": 1.851}, "electronic_permittivity_r2scan": 3.37, "share_of_exact_exchange": 0.297, "orbitals_of_the_edges_r2scan": {"valence": {"O 2p": 0.984, "Ga 3d": 0.01}, "conduction": {"O 2s": 0.308, "O 2p": 0.055, "Al 3s": 0.21, "Ga 4s": 0.423}}, "gap_eV": {"r²SCAN": 3.795, "HSE06": 4.918, "dielectric-dependent hybrid": 6.143, "that hybrid with spin–orbit coupling": 6.143}, "structure_before_relaxing_A": {"symbols": ["O", "O", "O", "O", "O", "O", "O", "O", "O", "O", "O", "O", "Al", "Al", "Al", "Al", "Ga", "Ga", "Ga", "Ga"], "cell": [[14.667511, 0.0, 0.0], [0.0, 3.023, 0.0], [3.340329, 0.0, 4.571754]], "positions": [[3.262331, 0.0, 0.992071], [10.596086, 1.5115, 0.992071], [12.982244, 0.0, 1.005786], [5.648489, 1.5115, 1.005786], [8.160273, 0.0, 1.211515], [15.494028, 1.5115, 1.211515], [9.847567, 0.0, 3.360239], [2.513812, 1.5115, 3.360239], [5.025596, 0.0, 3.565968], [12.359351, 1.5115, 3.565968], [14.745509, 0.0, 3.579683], [7.411754, 1.5115, 3.579683], [5.006996, 0.0, 0.027431], [12.340751, 1.5115, 0.027431], [13.000844, 0.0, 4.544323], [5.667089, 1.5115, 4.544323], [14.633462, 0.0, 1.760125], [7.299706, 1.5115, 1.760125], [3.374378, 0.0, 2.811629], [10.708134, 1.5115, 2.811629]]}, "structure_after_relaxing_A": {"symbols": ["O", "O", "O", "O", "O", "O", "O", "O", "O", "O", "O", "O", "Al", "Al", "Al", "Al", "Ga", "Ga", "Ga", "Ga"], "cell": [[14.667511, 0.0, 0.0], [0.0, 3.023, 0.0], [3.435719, 0.0, 4.562128]], "positions": [[3.306343, -0.0, 0.970176], [10.640098, 1.5115, 0.970176], [12.993099, -0.0, 0.953785], [5.659343, 1.5115, 0.953785], [8.232356, -0.0, 1.167395], [15.566112, 1.5115, 1.167395], [9.870874, -0.0, 3.394734], [2.537118, 1.5115, 3.394734], [5.110132, 0.0, 3.608343], [12.443887, 1.5115, 3.608343], [14.796887, 0.0, 3.591952], [7.463132, 1.5115, 3.591952], [4.98581, 0.0, 0.01459], [12.319565, 1.5115, 0.01459], [13.117421, -0.0, 4.547538], [5.783665, 1.5115, 4.547538], [14.66519, -0.0, 1.722855], [7.331434, 1.5115, 1.722855], [3.43804, -0.0, 2.839273], [10.771796, 1.5115, 2.839273]]}}], "superlattice": {"thicknesses_A": {"β-Al₁.₅In₀.₂₅Ga₀.₂₅O₃": 13.8, "β-AlGaO₃": 13.7}, "atoms_held": [1, 4, 7, 10, 13, 16, 19, 22, 25, 28, 31, 34, 37, 40, 43, 46, 49, 52, 55, 58, 61, 64, 67, 70, 73, 76, 79, 82, 85, 88, 91, 94, 97, 100, 103, 106, 109, 112, 115, 118], "structure_before_relaxing_A": {"symbols": ["O", "O", "O", "O", "O", "O", "O", "O", "O", "O", "O", "O", "O", "O", "O", "O", "O", "O", "O", "O", "O", "O", "O", "O", "O", "O", "O", "O", "O", "O", "O", "O", "O", "O", "O", "O", "In", "In", "In", "Al", "Al", "Al", "Al", "Al", "Al", "Al", "Al", "Al", "Al", "Al", "Al", "Ga", "Ga", "Ga", "Al", "Al", "Al", "Al", "Al", "Al", "O", "O", "O", "O", "O", "O", "O", "O", "O", "O", "O", "O", "O", "O", "O", "O", "O", "O", "O", "O", "O", "O", "O", "O", "O", "O", "O", "O", "O", "O", "O", "O", "O", "O", "O", "O", "Al", "Al", "Al", "Al", "Al", "Al", "Al", "Al", "Al", "Al", "Al", "Al", "Ga", "Ga", "Ga", "Ga", "Ga", "Ga", "Ga", "Ga", "Ga", "Ga", "Ga", "Ga"], "cell": [[14.667511, 0.0, 0.0], [0.0, 3.023, 0.0], [5.916056, 0.0, 27.451092]], "positions": [[3.073039, 0.0, 1.070886], [6.498509, 0.0, 5.659122], [9.923979, 0.0, 10.247358], [10.730686, 1.5115, 0.97396], [14.156156, 1.5115, 5.562196], [2.914115, 1.5115, 10.150432], [13.037502, 0.0, 0.951658], [1.795461, 0.0, 5.539894], [5.220931, 0.0, 10.12813], [5.747554, 1.5115, 1.141411], [9.173024, 1.5115, 5.729647], [12.598494, 1.5115, 10.317883], [8.360518, 0.0, 1.207757], [11.785988, 0.0, 5.795993], [15.211458, 0.0, 10.384229], [0.725169, 1.5115, 1.250572], [4.150639, 1.5115, 5.838808], [7.576109, 1.5115, 10.427044], [10.172079, 0.0, 3.277867], [13.597549, 0.0, 7.866103], [17.023019, 0.0, 12.454339], [2.524553, 1.5115, 3.375215], [5.950023, 1.5115, 7.963451], [9.375493, 1.5115, 12.551687], [4.871632, 0.0, 3.686532], [8.297102, 0.0, 8.274768], [11.722572, 0.0, 12.863004], [12.498769, 1.5115, 3.626487], [15.924239, 1.5115, 8.214723], [4.682198, 1.5115, 12.802959], [14.815593, 0.0, 3.560389], [3.573552, 0.0, 8.148625], [6.999022, 0.0, 12.736861], [7.26172, 1.5115, 3.553628], [10.68719, 1.5115, 8.141864], [14.11266, 1.5115, 12.7301], [10.907552, 0.0, 27.416013], [8.416966, 0.0, 4.553157], [11.842436, 0.0, 9.141393], [18.278677, 1.5115, 27.437752], [1.12058, 1.5115, 4.574896], [4.54605, 1.5115, 9.163132], [13.199189, 0.0, 4.557692], [16.624659, 0.0, 9.145928], [5.382618, 0.0, 13.734164], [5.562889, 1.5115, 4.608004], [8.988359, 1.5115, 9.19624], [12.413829, 1.5115, 13.784476], [14.622524, 0.0, 1.756263], [3.380483, 0.0, 6.344499], [6.805953, 0.0, 10.932735], [7.449503, 1.5115, 1.706977], [10.874973, 1.5115, 6.295213], [14.300443, 1.5115, 10.883449], [3.301758, 0.0, 2.860525], [6.727228, 0.0, 7.448761], [10.152698, 0.0, 12.036997], [10.953512, 1.5115, 2.764954], [14.378982, 1.5115, 7.35319], [3.136941, 1.5115, 11.941426], [13.582753, 0.0, 14.734884], [17.018472, 0.0, 19.297012], [5.78668, 0.0, 23.85914], [6.248997, 1.5115, 14.734884], [9.684716, 1.5115, 19.297012], [13.120435, 1.5115, 23.85914], [8.601998, 0.0, 14.718493], [12.037717, 0.0, 19.280621], [15.473436, 0.0, 23.842749], [15.935753, 1.5115, 14.718493], [4.703961, 1.5115, 19.280621], [8.13968, 1.5115, 23.842749], [3.841255, 0.0, 14.932103], [7.276974, 0.0, 19.494231], [10.712693, 0.0, 24.056359], [11.175011, 1.5115, 14.932103], [14.61073, 1.5115, 19.494231], [18.046449, 1.5115, 24.056359], [5.479773, 0.0, 17.159442], [8.915492, 0.0, 21.72157], [12.351211, 0.0, 26.283698], [12.813528, 1.5115, 17.159442], [16.249247, 1.5115, 21.72157], [19.684966, 1.5115, 26.283698], [15.386542, 0.0, 17.373051], [18.822261, 0.0, 21.935179], [7.590469, 0.0, 26.497307], [8.052786, 1.5115, 17.373051], [11.488505, 1.5115, 21.935179], [14.924224, 1.5115, 26.497307], [10.405786, 0.0, 17.35666], [13.841505, 0.0, 21.918788], [17.277224, 0.0, 26.480916], [17.739542, 1.5115, 17.35666], [6.50775, 1.5115, 21.918788], [9.943469, 1.5115, 26.480916], [15.26222, 0.0, 13.779298], [4.030428, 0.0, 18.341426], [7.466147, 0.0, 22.903554], [7.928464, 1.5115, 13.779298], [11.364183, 1.5115, 18.341426], [14.799902, 1.5115, 22.903554], [8.72632, 0.0, 18.312246], [12.162039, 0.0, 22.874374], [15.597758, 0.0, 27.436502], [16.060075, 1.5115, 18.312246], [19.495794, 1.5115, 22.874374], [8.264002, 1.5115, 27.436502], [10.274089, 0.0, 15.487563], [13.709808, 0.0, 20.049691], [17.145527, 0.0, 24.611819], [17.607844, 1.5115, 15.487563], [6.376052, 1.5115, 20.049691], [9.811771, 1.5115, 24.611819], [13.71445, 0.0, 16.603981], [17.150169, 0.0, 21.166109], [5.918377, 0.0, 25.728237], [6.380695, 1.5115, 16.603981], [9.816414, 1.5115, 21.166109], [13.252133, 1.5115, 25.728237]]}, "structure_after_relaxing_A": {"symbols": ["O", "O", "O", "O", "O", "O", "O", "O", "O", "O", "O", "O", "O", "O", "O", "O", "O", "O", "O", "O", "O", "O", "O", "O", "O", "O", "O", "O", "O", "O", "O", "O", "O", "O", "O", "O", "In", "In", "In", "Al", "Al", "Al", "Al", "Al", "Al", "Al", "Al", "Al", "Al", "Al", "Al", "Ga", "Ga", "Ga", "Al", "Al", "Al", "Al", "Al", "Al", "O", "O", "O", "O", "O", "O", "O", "O", "O", "O", "O", "O", "O", "O", "O", "O", "O", "O", "O", "O", "O", "O", "O", "O", "O", "O", "O", "O", "O", "O", "O", "O", "O", "O", "O", "O", "Al", "Al", "Al", "Al", "Al", "Al", "Al", "Al", "Al", "Al", "Al", "Al", "Ga", "Ga", "Ga", "Ga", "Ga", "Ga", "Ga", "Ga", "Ga", "Ga", "Ga", "Ga"], "cell": [[14.667511, 0.0, 0.0], [0.0, 3.023, 0.0], [5.916056, 0.0, 27.451092]], "positions": [[3.085192, -0.0, 1.107294], [6.498509, 0.0, 5.659122], [9.937164, -0.0, 10.257997], [10.748671, 1.5115, 1.02007], [14.156156, 1.5115, 5.562196], [2.893863, 1.5115, 10.193084], [13.05713, -0.0, 0.989926], [1.795461, 0.0, 5.539894], [5.231215, 0.0, 10.109871], [5.722364, 1.5115, 1.158532], [9.173024, 1.5115, 5.729647], [12.637245, 1.5115, 10.343853], [8.354894, -0.0, 1.2193], [11.785988, 0.0, 5.795993], [15.203027, 0.0, 10.344822], [0.737531, 1.5115, 1.254684], [4.150639, 1.5115, 5.838808], [7.586862, 1.5115, 10.434709], [10.177629, -0.0, 3.298454], [13.597549, 0.0, 7.866103], [16.784999, -0.0, 12.536396], [2.529385, 1.5115, 3.383674], [5.950023, 1.5115, 7.963451], [9.400458, 1.5115, 12.5761], [4.883748, -0.0, 3.700175], [8.297102, 0.0, 8.274768], [11.826885, 0.0, 12.799965], [12.512871, 1.5115, 3.638615], [15.924239, 1.5115, 8.214723], [4.541129, 1.5115, 12.780785], [14.826629, -0.0, 3.569003], [3.573552, 0.0, 8.148625], [6.931301, -0.0, 12.72363], [7.262315, 1.5115, 3.556632], [10.68719, 1.5115, 8.141864], [14.3328, 1.5115, 12.787389], [10.884499, -0.0, 27.422135], [8.416966, 0.0, 4.553157], [11.861787, -0.0, 9.167266], [18.299557, 1.5115, 27.488491], [1.12058, 1.5115, 4.574896], [4.544336, 1.5115, 9.187676], [13.206459, -0.0, 4.575599], [16.624659, 0.0, 9.145928], [5.263482, -0.0, 13.701508], [5.572135, 1.5115, 4.624038], [8.988359, 1.5115, 9.19624], [12.574223, 1.5115, 13.695295], [14.640811, -0.0, 1.775988], [3.380483, 0.0, 6.344499], [6.802862, 0.0, 10.917947], [7.428891, 1.5115, 1.709912], [10.874973, 1.5115, 6.295213], [14.348052, 1.5115, 10.927905], [3.316754, -0.0, 2.89435], [6.727228, 0.0, 7.448761], [10.195187, 0.0, 12.049241], [10.961819, 1.5115, 2.806274], [14.378982, 1.5115, 7.35319], [2.94182, 1.5115, 12.011326], [13.576647, 0.0, 14.695809], [17.018472, 0.0, 19.297012], [5.77388, 0.0, 23.847023], [6.237779, 1.5115, 14.694717], [9.684716, 1.5115, 19.297012], [13.136514, 1.5115, 23.818095], [8.587661, 0.0, 14.678429], [12.037717, 0.0, 19.280621], [15.459805, -0.0, 23.865909], [15.965208, 1.5115, 14.688778], [4.703961, 1.5115, 19.280621], [8.105122, 1.5115, 23.821475], [3.855657, 0.0, 14.933206], [7.276974, 0.0, 19.494231], [10.719183, -0.0, 24.087833], [11.16912, 1.5115, 14.944722], [14.61073, 1.5115, 19.494231], [18.031605, 1.5115, 24.046973], [5.482569, 0.0, 17.15233], [8.915492, 0.0, 21.72157], [12.606182, 0.0, 26.204606], [12.815343, 1.5115, 17.157069], [16.249247, 1.5115, 21.72157], [19.658567, 1.5115, 26.254076], [15.373564, 0.0, 17.36108], [18.822261, 0.0, 21.935179], [7.468223, -0.0, 26.582389], [8.041705, 1.5115, 17.362841], [11.488505, 1.5115, 21.935179], [15.073445, 1.5115, 26.533501], [10.395993, -0.0, 17.352008], [13.841505, 0.0, 21.918788], [17.348844, 0.0, 26.498977], [17.736693, 1.5115, 17.35424], [6.50775, 1.5115, 21.918788], [9.720278, 1.5115, 26.418682], [15.286724, 0.0, 13.755838], [4.030428, 0.0, 18.341426], [7.443771, 0.0, 22.877936], [7.913764, 1.5115, 13.730277], [11.364183, 1.5115, 18.341426], [14.799922, 1.5115, 22.874183], [8.720242, 0.0, 18.296212], [12.162039, 0.0, 22.874374], [15.723479, 0.0, 27.481824], [16.050021, 1.5115, 18.294803], [19.495794, 1.5115, 22.874374], [8.098105, 1.5115, 27.528918], [10.257708, 0.0, 15.472393], [13.709808, 0.0, 20.049691], [17.147058, -0.0, 24.633191], [17.626188, 1.5115, 15.480696], [6.376052, 1.5115, 20.049691], [9.768156, 1.5115, 24.55976], [13.699755, 0.0, 16.566591], [17.150169, 0.0, 21.166109], [5.873027, -0.0, 25.711068], [6.373499, 1.5115, 16.567116], [9.816414, 1.5115, 21.166109], [13.474504, 1.5115, 25.647794]]}}, "run_times": ["r²SCAN relaxation of a strained layer in the DFT code (20 atoms): 53 s on 16 vCPUs (AMD EPYC).", "r²SCAN bands and permittivity of a strained layer in the DFT code (20 atoms): 53 s on 16 vCPUs (AMD EPYC).", "r²SCAN, HSE06, dielectric-dependent hybrid and spin–orbit levels of a strained layer in the DFT code (20 atoms): 31 s on 16 vCPUs (AMD EPYC).", "r²SCAN relaxation of a strained layer in the DFT code (20 atoms): 35 s on 16 vCPUs (Intel Xeon).", "r²SCAN bands and permittivity of a strained layer in the DFT code (20 atoms): 119 s on 16 vCPUs (AMD EPYC).", "r²SCAN, HSE06, dielectric-dependent hybrid and spin–orbit levels of a strained layer in the DFT code (20 atoms): 60 s on 16 vCPUs (Intel Xeon).", "r²SCAN relaxation of the superlattice (120 atoms): 99 s on 16 vCPUs (Intel Xeon)."]}